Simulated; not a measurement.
{"formula": "Fe2VSe4", "space_group": "Cm", "property": "magnetic ground state among collinear orders", "method": {"name": "r²SCAN", "program": "dft", "known_error": "On insulators without a U in our tests, it told rightly whether a magnet has a net moment or is an antiferromagnet in 124 of 135, missed measured ordered moments by 0.4 μB on average, and gave an order to 9 of 22 that really have none. Its competing phases and elements may have used any of our builds. Put on one zero, their energies agreed within 0.13 meV per atom in nine of ten, but about one magnetic run in fifty ended in another state."}, "notes": ["The moments are spins alone, and a site's is that within a sphere whose radius is about 0.4 of its atom's shortest bond.", "A label such as Fe1 counts that element's sites, in the structure's order.", "r²SCAN's large moments can open a gap in a chalcogenide or pnictide of Fe, Co or Ni that is really a metal, as FeSe is, though a real gap may also be over twice as wide."], "caution": "Some of these results are doubtful; see the notes after them.", "values": {"magnetic_order": "antiferromagnetic", "kind_of_order_is_decided_in_this_method": true, "net_moment_μB_per_formula_unit": 0.0, "site_moments_μB": {"Fe1": [3.44, -3.44], "Fe2": [3.51, -3.51], "V": [1.79, -1.79], "Se1": [0.09, -0.09], "Se2": [0.18, -0.18], "Se3": [0.05, -0.05], "Se4": [0.11, -0.11]}, "list_of_orders": [{"order": "spins opposed in all of the Fe1–V pairs at 3.02 Å, none of the Fe2–V pairs at 3.04 Å, all of the Fe1–Fe2 pairs at 3.09 Å and all of the Fe1–V pairs at 4.21 Å", "energy_meV_per_magnetic_atom": -68}, {"order": "spins opposed in all of the Fe1–V pairs at 3.02 Å, none of the Fe2–V pairs at 3.04 Å, all of the Fe1–Fe2 pairs at 3.09 Å and none of the Fe1–V pairs at 4.21 Å", "energy_meV_per_magnetic_atom": -68}, {"order": "the ground state's order (spins opposed in all of the Fe1–V pairs at 3.02 Å, all of the Fe2–V pairs at 3.04 Å, all of the Fe1–Fe2 pairs at 3.09 Å and none of the Fe1–V pairs at 4.21 Å)", "energy_meV_per_magnetic_atom": -65}, {"order": "Fe opposed to V (spins opposed in all of the Fe1–V pairs at 3.02 Å, all of the Fe2–V pairs at 3.04 Å, none of the Fe1–Fe2 pairs at 3.09 Å and all of the Fe1–V pairs at 4.21 Å)", "energy_meV_per_magnetic_atom": 0}, {"order": "Fe opposed to V (spins opposed in all of the Fe1–V pairs at 3.02 Å, all of the Fe2–V pairs at 3.04 Å, none of the Fe1–Fe2 pairs at 3.09 Å and all of the Fe1–V pairs at 4.21 Å) with another filling of the orbitals", "energy_meV_per_magnetic_atom": 17.8}]}, "structure": {"cell": {"a": 13.228, "b": 3.636, "c": 6.335, "beta": 117.88}, "sites": [["Fe", "2a", 0, 0, 0], ["Fe", "2a", 0.2581, 0, 0.3185], ["V", "2a", 0.5026, 0, 0.5976], ["Se", "2a", 0.1387, 0, 0.8535], ["Se", "2a", 0.3677, 0, 0.7668], ["Se", "2a", 0.6174, 0, 0.3325], ["Se", "2a", 0.8871, 0, 0.2816]], "relaxed_in": "r²SCAN", "starting_structure": "a calculated one from the Materials Project"}, "ground_state": {"method": "r²SCAN", "program": "dft", "energy_above_hull_meV_per_atom": 66}, "notes_on_the_results": {"notes": ["By their coarse meshes of k-points, the list's energies can be several meV off.", "Spins are opposed in all of the Fe2–V pairs at 2.87 Å and in all of the Fe1–Fe2 pairs at 3.05 Å. The spins form alternating (001) layers, 1.6 to 2.3 Å apart.", "This is the lowest state found from 25 collinear starts. The list's distances and energies, per Fe or V atom, are from rougher runs with fewer k-points, on the structure relaxed from parallel spins. With the two compared states relaxed and with the full k-points, this state lies 90 meV per Fe or V atom below the state that parallel spins led to. The order that is lowest in the list ends 12.1 meV per Fe or V atom above this one. Some spins of a parallel start turned over by themselves, so there is no relaxed parallel state to compare with. The list leaves out further states, from −64 up."]}}